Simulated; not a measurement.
{"series": "Added H atoms in amorphous In–Ga–Sn–Zn oxide (In:Ga:Sn:Zn = 2:1:1:2)", "what_changes": "the site", "about": "These values are gathered from the members' own records, and the series may have further members that aren't given here. A pair of members is compared in the methods that have both. The methods disagree on it if two put it in opposite orders, each by more than any stated margin, and it's otherwise too close to tell if one is within that margin. Signs are counted likewise. A percentage is null where the mean size is within the margin. Agreement between methods doesn't show that they're right.", "quantities": [{"quantity": "the level (+1/−1) from the conduction edge, in eV", "methods_and_checks": ["Plane-wave PAW DFT, in periodic amorphous cells of 52 to 72 metal atoms that a learned potential quenched and r²SCAN relaxed. r²SCAN found the structures, and the hybrids are single points there. DD-PBE0 has 1/ε∞ of exact exchange, and HISS is a double range-separated hybrid. \"HSE06, relaxed\" is no single point, but has each structure converged again in HSE06. At each charge DFT relaxed starting structures about the site, and for a full shell that stayed there a learned potential proposed more. The lowest form at the site was taken, which needn't be the lowest in the cell. Where hops were searched, it then settled, step by step, into any lower minimum that it reaches with its electrons kept, either over less than 0.2 eV or, if that minimum is no hop away, by a way no higher than its lowest hop. Values are for the settled form unless they say otherwise. H was searched throughout one sphere, of radius 3.5 Å about an O, so its forms lie at different places. At +1 it's a hydroxyl. At −1 it was searched as H⁻ on metal, and separately as a hydroxyl beside two electrons that metals trap within 4.2 Å of the H, and a level takes the lower of those in each method unless it says otherwise. That second search mostly began by drawing two metals together as the O between them made way, or by making room for a lone pair on any Sn, Sb or Ge. It had no learned potential, hops or settling, so how fast its form arises is unknown, and charge 0 wasn't started from it. A formation energy has the Fermi level at the conduction edge, counts O from ½O₂ and H from ½H₂ at rest, and has Kumagai and Oba's correction for a charge's images. A level (q/q′) is the Fermi level at which those charges tie. Levels are counted from the same method's conduction edge in the perfect cell, with its atoms at rest, so a negative one is in the gap and a positive one in the band. A site that has no such form, as one that traps nothing, has no value. A random sample of defects was repeated, across some tens of amorphous oxides of In or Sn with various other cations. From each method's conduction edge, 136 levels lay on average 0.53 eV higher in r²SCAN than in the RPA with G₀W₀'s edge, and 0.38 higher in HSE06 (20 and 14% of G₀W₀'s gap). DD-PBE0's and HISS's differed from the RPA's by 2 and 4% of it (root mean squares), though their gaps are 19 and 23% wider. None of those was a one-electron level, or that of a hydroxyl's own search. Shallow forms may ionise in a larger cell. Nothing that this method gives for defects in this film has been checked against measurements. Against six measured amorphous oxides with Sn or Mg, HSE06's gaps were on average 31% too narrow, and HISS's and DD-PBE0's 12 and 15% off (root mean squares). What follows is of the same method in oxides of In, Ga and Zn alone. We found no measured thermodynamic level or formation energy of this defect in an amorphous film, so those and their trends with composition are unchecked. r²SCAN and HSE06 make H a shallow donor in crystalline ZnO, In₂O₃ and β-Ga₂O₃, as H or muonium is observed to be, while DD-PBE0 and HISS put its (+1/−1) level 0.3 eV under β-Ga₂O₃'s conduction edge. In dense amorphous InGaZnO₄ each method makes the lowest H⁺ stabler than the lowest H⁻ up to the conduction edge, in all eight cells, and in HSE06 no neutral atom was stable at any of 58 sites, as measured carriers and muons imply. A hydroxyl beside two trapped electrons, which was searched after that check, is stabler than the cell's lowest H⁺ at the edge in one of them in DD-PBE0 and HISS, and in none in r²SCAN or HSE06. With no bar set, H⁻'s filled level there (at the 50 or so sites where it stood out from the valence band) was on average 27% shallower in HSE06 than a measured state that grows with H but may be OH's, and 3 to 6% deeper in HISS and DD-PBE0. Five of hydrogen's harmonic wavenumbers in crystalline ZnO and In₂O₃ were 5.3% from measured ones in r²SCAN (root mean square, with the stretches' anharmonicity taken out), which just misses our bar of 5%. HSE06's gap of amorphous InGaZnO₄ is 21% under measured ones, and DD-PBE0's and HISS's are 8 to 9% over."], "members": [{"member": "cell 1, site 104", "note": "Its trapped form is shallow in r²SCAN.", "r²SCAN": 1.03, "HSE06": 0.84, "DD-PBE0": 0.51, "HISS": 0.48, "HSE06, relaxed": 0.8}, {"member": "cell 1, site 135", "r²SCAN": 0.98, "HSE06": 0.76, "DD-PBE0": 0.42, "HISS": 0.38, "HSE06, relaxed": 0.73}, {"member": "cell 1, site 73", "note": "Its trapped form is shallow in r²SCAN.", "r²SCAN": 1.15, "HSE06": 1.0, "DD-PBE0": 0.68, "HISS": 0.7, "HSE06, relaxed": 0.95}, {"member": "cell 2, site 132", "note": "Its trapped form is shallow in r²SCAN.", "r²SCAN": 1.17, "HSE06": 1.01, "DD-PBE0": 0.69, "HISS": 0.69, "HSE06, relaxed": 0.96}, {"member": "cell 2, site 144", "note": "Its trapped form is shallow in r²SCAN.", "r²SCAN": 1.08, "HSE06": 0.91, "DD-PBE0": 0.6, "HISS": 0.61, "HSE06, relaxed": 0.81}, {"member": "cell 2, site 86", "r²SCAN": 1.0, "HSE06": 0.89, "DD-PBE0": 0.55, "HISS": 0.54, "HSE06, relaxed": 0.85}, {"member": "cell 3, site 115", "r²SCAN": 0.86, "HSE06": 0.69, "DD-PBE0": 0.35, "HISS": 0.4, "HSE06, relaxed": 0.66}, {"member": "cell 3, site 72", "r²SCAN": 0.38, "HSE06": 0.19, "DD-PBE0": -0.16, "HISS": -0.26}, {"member": "cell 3, site 74", "r²SCAN": 0.87, "HSE06": 0.66, "HISS": 0.3, "HSE06, relaxed": 0.62}, {"member": "cell 4, site 111", "r²SCAN": 1.09, "HSE06": 0.99, "DD-PBE0": 0.66, "HISS": 0.69, "HSE06, relaxed": 0.95}, {"member": "cell 4, site 119", "r²SCAN": 1.28, "HSE06": 1.18, "DD-PBE0": 0.84, "HISS": 0.84, "HSE06, relaxed": 1.15}, {"member": "cell 4, site 74", "note": "Its trapped form is shallow in r²SCAN.", "r²SCAN": 1.05, "HSE06": 0.79, "DD-PBE0": 0.45, "HISS": 0.39, "HSE06, relaxed": 0.73}, {"member": "cell 5, site 130", "r²SCAN": 0.92, "HSE06": 0.73, "DD-PBE0": 0.39, "HSE06, relaxed": 0.69}, {"member": "cell 5, site 68", "r²SCAN": 0.46, "HSE06": 0.26, "DD-PBE0": -0.07, "HISS": -0.1, "HSE06, relaxed": 0.21}, {"member": "cell 5, site 96", "note": "Its trapped form is shallow in r²SCAN.", "r²SCAN": 1.01, "HSE06": 0.92, "DD-PBE0": 0.6, "HISS": 0.78, "HSE06, relaxed": 0.86}, {"member": "cell 6, site 66", "r²SCAN": 0.84, "HSE06": 0.72, "DD-PBE0": 0.39, "HISS": 0.46, "HSE06, relaxed": 0.67}, {"member": "cell 6, site 74", "note": "Its trapped form is shallow in r²SCAN.", "r²SCAN": 0.87, "HSE06": 0.7, "DD-PBE0": 0.38, "HISS": 0.53, "HSE06, relaxed": 0.67}, {"member": "cell 6, site 81", "note": "Its trapped form is shallow in r²SCAN.", "r²SCAN": 1.11, "HSE06": 0.92, "DD-PBE0": 0.58, "HISS": 0.48, "HSE06, relaxed": 0.87}]}, {"quantity": "the level (+1/−1) from the conduction edge once each charge has made the most downhill of its lowest few hops, if any, in eV", "methods_and_checks": ["Plane-wave PAW DFT, in periodic amorphous cells of 52 to 72 metal atoms that a learned potential quenched and r²SCAN relaxed. r²SCAN found the structures, and the hybrids are single points there. DD-PBE0 has 1/ε∞ of exact exchange, and HISS is a double range-separated hybrid. \"HSE06, relaxed\" is no single point, but has each structure converged again in HSE06. At each charge DFT relaxed starting structures about the site, and for a full shell that stayed there a learned potential proposed more. The lowest form at the site was taken, which needn't be the lowest in the cell. Where hops were searched, it then settled, step by step, into any lower minimum that it reaches with its electrons kept, either over less than 0.2 eV or, if that minimum is no hop away, by a way no higher than its lowest hop. Values are for the settled form unless they say otherwise. H was searched throughout one sphere, of radius 3.5 Å about an O, so its forms lie at different places. At +1 it's a hydroxyl. At −1 it was searched as H⁻ on metal, and separately as a hydroxyl beside two electrons that metals trap within 4.2 Å of the H, and a level takes the lower of those in each method unless it says otherwise. That second search mostly began by drawing two metals together as the O between them made way, or by making room for a lone pair on any Sn, Sb or Ge. It had no learned potential, hops or settling, so how fast its form arises is unknown, and charge 0 wasn't started from it. A formation energy has the Fermi level at the conduction edge, counts O from ½O₂ and H from ½H₂ at rest, and has Kumagai and Oba's correction for a charge's images. A level (q/q′) is the Fermi level at which those charges tie. Levels are counted from the same method's conduction edge in the perfect cell, with its atoms at rest, so a negative one is in the gap and a positive one in the band. A site that has no such form, as one that traps nothing, has no value. A random sample of defects was repeated, across some tens of amorphous oxides of In or Sn with various other cations. From each method's conduction edge, 136 levels lay on average 0.53 eV higher in r²SCAN than in the RPA with G₀W₀'s edge, and 0.38 higher in HSE06 (20 and 14% of G₀W₀'s gap). DD-PBE0's and HISS's differed from the RPA's by 2 and 4% of it (root mean squares), though their gaps are 19 and 23% wider. None of those was a one-electron level, or that of a hydroxyl's own search. Shallow forms may ionise in a larger cell. Nothing that this method gives for defects in this film has been checked against measurements. Against six measured amorphous oxides with Sn or Mg, HSE06's gaps were on average 31% too narrow, and HISS's and DD-PBE0's 12 and 15% off (root mean squares). What follows is of the same method in oxides of In, Ga and Zn alone. We found no measured thermodynamic level or formation energy of this defect in an amorphous film, so those and their trends with composition are unchecked. r²SCAN and HSE06 make H a shallow donor in crystalline ZnO, In₂O₃ and β-Ga₂O₃, as H or muonium is observed to be, while DD-PBE0 and HISS put its (+1/−1) level 0.3 eV under β-Ga₂O₃'s conduction edge. In dense amorphous InGaZnO₄ each method makes the lowest H⁺ stabler than the lowest H⁻ up to the conduction edge, in all eight cells, and in HSE06 no neutral atom was stable at any of 58 sites, as measured carriers and muons imply. A hydroxyl beside two trapped electrons, which was searched after that check, is stabler than the cell's lowest H⁺ at the edge in one of them in DD-PBE0 and HISS, and in none in r²SCAN or HSE06. With no bar set, H⁻'s filled level there (at the 50 or so sites where it stood out from the valence band) was on average 27% shallower in HSE06 than a measured state that grows with H but may be OH's, and 3 to 6% deeper in HISS and DD-PBE0. Five of hydrogen's harmonic wavenumbers in crystalline ZnO and In₂O₃ were 5.3% from measured ones in r²SCAN (root mean square, with the stretches' anharmonicity taken out), which just misses our bar of 5%. HSE06's gap of amorphous InGaZnO₄ is 21% under measured ones, and DD-PBE0's and HISS's are 8 to 9% over."], "members": [{"member": "cell 1, site 104", "note": "Its trapped form is shallow in r²SCAN.", "r²SCAN": 1.03, "HSE06": 0.84, "DD-PBE0": 0.51, "HISS": 0.48, "HSE06, relaxed": 0.8}, {"member": "cell 1, site 135", "r²SCAN": 1.15, "HSE06": 0.92, "DD-PBE0": 0.58, "HISS": 0.56, "HSE06, relaxed": 0.88}, {"member": "cell 1, site 73", "note": "Its trapped form is shallow in r²SCAN.", "r²SCAN": 1.15, "HSE06": 1.0, "DD-PBE0": 0.68, "HISS": 0.7, "HSE06, relaxed": 0.95}, {"member": "cell 2, site 132", "note": "Its trapped form is shallow in r²SCAN.", "r²SCAN": 1.17, "HSE06": 1.01, "DD-PBE0": 0.69, "HISS": 0.69, "HSE06, relaxed": 0.96}, {"member": "cell 2, site 144", "note": "Its trapped form is shallow in r²SCAN.", "r²SCAN": 1.17, "HSE06": 1.0, "DD-PBE0": 0.69, "HISS": 0.72, "HSE06, relaxed": 0.91}, {"member": "cell 2, site 86", "r²SCAN": 1.0, "HSE06": 0.89, "DD-PBE0": 0.55, "HISS": 0.54, "HSE06, relaxed": 0.85}, {"member": "cell 3, site 115", "r²SCAN": 0.86, "HSE06": 0.69, "DD-PBE0": 0.35, "HISS": 0.4, "HSE06, relaxed": 0.66}, {"member": "cell 3, site 72", "r²SCAN": 0.45, "HSE06": 0.29, "DD-PBE0": -0.06, "HISS": -0.13}, {"member": "cell 3, site 74", "r²SCAN": 0.87, "HSE06": 0.66, "HISS": 0.3, "HSE06, relaxed": 0.62}, {"member": "cell 4, site 111", "r²SCAN": 1.09, "HSE06": 0.99, "DD-PBE0": 0.66, "HISS": 0.69, "HSE06, relaxed": 0.95}, {"member": "cell 4, site 119", "r²SCAN": 1.2, "HSE06": 1.08, "DD-PBE0": 0.75, "HISS": 0.81, "HSE06, relaxed": 1.03}, {"member": "cell 4, site 74", "note": "Its trapped form is shallow in r²SCAN.", "r²SCAN": 1.05, "HSE06": 0.79, "DD-PBE0": 0.45, "HISS": 0.39, "HSE06, relaxed": 0.73}, {"member": "cell 5, site 130", "r²SCAN": 0.92, "HSE06": 0.73, "DD-PBE0": 0.39, "HSE06, relaxed": 0.69}, {"member": "cell 5, site 68", "r²SCAN": 0.46, "HSE06": 0.26, "DD-PBE0": -0.07, "HISS": -0.1, "HSE06, relaxed": 0.21}, {"member": "cell 5, site 96", "note": "Its trapped form is shallow in r²SCAN.", "r²SCAN": 1.01, "HSE06": 0.92, "DD-PBE0": 0.6, "HISS": 0.78, "HSE06, relaxed": 0.86}, {"member": "cell 6, site 66", "r²SCAN": 0.84, "HSE06": 0.72, "DD-PBE0": 0.39, "HISS": 0.46, "HSE06, relaxed": 0.67}, {"member": "cell 6, site 74", "note": "Its trapped form is shallow in r²SCAN.", "r²SCAN": 0.87, "HSE06": 0.7, "DD-PBE0": 0.38, "HISS": 0.53, "HSE06, relaxed": 0.67}, {"member": "cell 6, site 81", "note": "Its trapped form is shallow in r²SCAN.", "r²SCAN": 1.11, "HSE06": 0.92, "DD-PBE0": 0.58, "HISS": 0.48, "HSE06, relaxed": 0.87}]}, {"quantity": "the formation energy at charge +1, in eV", "methods_and_checks": ["Plane-wave PAW DFT, in periodic amorphous cells of 52 to 72 metal atoms that a learned potential quenched and r²SCAN relaxed. r²SCAN found the structures, and the hybrids are single points there. DD-PBE0 has 1/ε∞ of exact exchange, and HISS is a double range-separated hybrid. \"HSE06, relaxed\" is no single point, but has each structure converged again in HSE06. At each charge DFT relaxed starting structures about the site, and for a full shell that stayed there a learned potential proposed more. The lowest form at the site was taken, which needn't be the lowest in the cell. Where hops were searched, it then settled, step by step, into any lower minimum that it reaches with its electrons kept, either over less than 0.2 eV or, if that minimum is no hop away, by a way no higher than its lowest hop. Values are for the settled form unless they say otherwise. H was searched throughout one sphere, of radius 3.5 Å about an O, so its forms lie at different places. At +1 it's a hydroxyl. At −1 it was searched as H⁻ on metal, and separately as a hydroxyl beside two electrons that metals trap within 4.2 Å of the H, and a level takes the lower of those in each method unless it says otherwise. That second search mostly began by drawing two metals together as the O between them made way, or by making room for a lone pair on any Sn, Sb or Ge. It had no learned potential, hops or settling, so how fast its form arises is unknown, and charge 0 wasn't started from it. A formation energy has the Fermi level at the conduction edge, counts O from ½O₂ and H from ½H₂ at rest, and has Kumagai and Oba's correction for a charge's images. A level (q/q′) is the Fermi level at which those charges tie. Levels are counted from the same method's conduction edge in the perfect cell, with its atoms at rest, so a negative one is in the gap and a positive one in the band. A site that has no such form, as one that traps nothing, has no value. A random sample of defects was repeated, across some tens of amorphous oxides of In or Sn with various other cations. From each method's conduction edge, 136 levels lay on average 0.53 eV higher in r²SCAN than in the RPA with G₀W₀'s edge, and 0.38 higher in HSE06 (20 and 14% of G₀W₀'s gap). DD-PBE0's and HISS's differed from the RPA's by 2 and 4% of it (root mean squares), though their gaps are 19 and 23% wider. None of those was a one-electron level, or that of a hydroxyl's own search. Shallow forms may ionise in a larger cell. Nothing that this method gives for defects in this film has been checked against measurements. Against six measured amorphous oxides with Sn or Mg, HSE06's gaps were on average 31% too narrow, and HISS's and DD-PBE0's 12 and 15% off (root mean squares). What follows is of the same method in oxides of In, Ga and Zn alone. We found no measured thermodynamic level or formation energy of this defect in an amorphous film, so those and their trends with composition are unchecked. r²SCAN and HSE06 make H a shallow donor in crystalline ZnO, In₂O₃ and β-Ga₂O₃, as H or muonium is observed to be, while DD-PBE0 and HISS put its (+1/−1) level 0.3 eV under β-Ga₂O₃'s conduction edge. In dense amorphous InGaZnO₄ each method makes the lowest H⁺ stabler than the lowest H⁻ up to the conduction edge, in all eight cells, and in HSE06 no neutral atom was stable at any of 58 sites, as measured carriers and muons imply. A hydroxyl beside two trapped electrons, which was searched after that check, is stabler than the cell's lowest H⁺ at the edge in one of them in DD-PBE0 and HISS, and in none in r²SCAN or HSE06. With no bar set, H⁻'s filled level there (at the 50 or so sites where it stood out from the valence band) was on average 27% shallower in HSE06 than a measured state that grows with H but may be OH's, and 3 to 6% deeper in HISS and DD-PBE0. Five of hydrogen's harmonic wavenumbers in crystalline ZnO and In₂O₃ were 5.3% from measured ones in r²SCAN (root mean square, with the stretches' anharmonicity taken out), which just misses our bar of 5%. HSE06's gap of amorphous InGaZnO₄ is 21% under measured ones, and DD-PBE0's and HISS's are 8 to 9% over."], "members": [{"member": "cell 1, site 104", "note": "Its own metals are In2Zn.", "r²SCAN": -1.2, "HSE06": -1.08, "DD-PBE0": -0.75, "HISS": -0.74, "HSE06, relaxed": -1.04}, {"member": "cell 1, site 135", "note": "Its own metals are SnZn2.", "r²SCAN": -0.68, "HSE06": -0.52, "DD-PBE0": -0.18, "HISS": -0.13, "HSE06, relaxed": -0.5}, {"member": "cell 1, site 73", "note": "Its own metals are InSnZn.", "r²SCAN": -1.02, "HSE06": -0.85, "DD-PBE0": -0.52, "HISS": -0.49, "HSE06, relaxed": -0.81}, {"member": "cell 2, site 132", "note": "Its own metals are InZn2.", "r²SCAN": -1.12, "HSE06": -1.0, "DD-PBE0": -0.67, "HISS": -0.67, "HSE06, relaxed": -0.95}, {"member": "cell 2, site 144", "note": "Its own metals are InSnZn.", "r²SCAN": -0.97, "HSE06": -0.76, "DD-PBE0": -0.42, "HISS": -0.3, "HSE06, relaxed": -0.72}, {"member": "cell 2, site 86", "note": "Its own metals are InGa.", "r²SCAN": -0.62, "HSE06": -0.55, "DD-PBE0": -0.22, "HSE06, relaxed": -0.5}, {"member": "cell 3, site 115", "note": "Its own metals are InGa.", "r²SCAN": -0.99, "HSE06": -0.81, "DD-PBE0": -0.47, "HISS": -0.42, "HSE06, relaxed": -0.79}, {"member": "cell 3, site 72", "note": "Its own metals are InSnZn.", "r²SCAN": -0.88, "HSE06": -0.75, "DD-PBE0": -0.41, "HISS": -0.38, "HSE06, relaxed": -0.73}, {"member": "cell 3, site 74", "note": "Its own metals are In2Zn.", "r²SCAN": -1.11, "HSE06": -0.96, "DD-PBE0": -0.62, "HISS": -0.6, "HSE06, relaxed": -0.92}, {"member": "cell 4, site 111", "note": "Its own metals are In2Zn.", "r²SCAN": -1.16, "HSE06": -1.03, "DD-PBE0": -0.7, "HISS": -0.68, "HSE06, relaxed": -0.99}, {"member": "cell 4, site 119", "note": "Its own metals are In3.", "r²SCAN": -0.9, "HSE06": -0.75, "DD-PBE0": -0.42, "HISS": -0.4, "HSE06, relaxed": -0.72}, {"member": "cell 4, site 74", "note": "Its own metals are Zn3.", "r²SCAN": -1.34, "HSE06": -1.22, "DD-PBE0": -0.88, "HISS": -0.87, "HSE06, relaxed": -1.18}, {"member": "cell 5, site 130", "note": "Its own metals are InSn.", "r²SCAN": -1.37, "HSE06": -1.3, "DD-PBE0": -0.97, "HISS": -1.11, "HSE06, relaxed": -1.27}, {"member": "cell 5, site 68", "note": "Its own metals are InSnZn.", "r²SCAN": -0.83, "HSE06": -0.74, "DD-PBE0": -0.41, "HISS": -0.47, "HSE06, relaxed": -0.69}, {"member": "cell 5, site 96", "note": "Its own metals are InSnZn.", "r²SCAN": -1.32, "HSE06": -1.22, "DD-PBE0": -0.89, "HISS": -1.01, "HSE06, relaxed": -1.18}, {"member": "cell 6, site 66", "note": "Its own metals are In2.", "r²SCAN": -0.82, "HSE06": -0.71, "DD-PBE0": -0.38, "HISS": -0.42, "HSE06, relaxed": -0.68}, {"member": "cell 6, site 74", "note": "Its own metals are Ga2.", "r²SCAN": -1.24, "HSE06": -1.09, "DD-PBE0": -0.77, "HISS": -0.93, "HSE06, relaxed": -1.08}, {"member": "cell 6, site 81", "note": "Its own metals are InGa.", "r²SCAN": -1.06, "HSE06": -0.81, "DD-PBE0": -0.46, "HSE06, relaxed": -0.76}]}, {"quantity": "the formation energy at charge −1, in eV", "methods_and_checks": ["Plane-wave PAW DFT, in periodic amorphous cells of 52 to 72 metal atoms that a learned potential quenched and r²SCAN relaxed. r²SCAN found the structures, and the hybrids are single points there. DD-PBE0 has 1/ε∞ of exact exchange, and HISS is a double range-separated hybrid. \"HSE06, relaxed\" is no single point, but has each structure converged again in HSE06. At each charge DFT relaxed starting structures about the site, and for a full shell that stayed there a learned potential proposed more. The lowest form at the site was taken, which needn't be the lowest in the cell. Where hops were searched, it then settled, step by step, into any lower minimum that it reaches with its electrons kept, either over less than 0.2 eV or, if that minimum is no hop away, by a way no higher than its lowest hop. Values are for the settled form unless they say otherwise. H was searched throughout one sphere, of radius 3.5 Å about an O, so its forms lie at different places. At +1 it's a hydroxyl. At −1 it was searched as H⁻ on metal, and separately as a hydroxyl beside two electrons that metals trap within 4.2 Å of the H, and a level takes the lower of those in each method unless it says otherwise. That second search mostly began by drawing two metals together as the O between them made way, or by making room for a lone pair on any Sn, Sb or Ge. It had no learned potential, hops or settling, so how fast its form arises is unknown, and charge 0 wasn't started from it. A formation energy has the Fermi level at the conduction edge, counts O from ½O₂ and H from ½H₂ at rest, and has Kumagai and Oba's correction for a charge's images. A level (q/q′) is the Fermi level at which those charges tie. Levels are counted from the same method's conduction edge in the perfect cell, with its atoms at rest, so a negative one is in the gap and a positive one in the band. A site that has no such form, as one that traps nothing, has no value. A random sample of defects was repeated, across some tens of amorphous oxides of In or Sn with various other cations. From each method's conduction edge, 136 levels lay on average 0.53 eV higher in r²SCAN than in the RPA with G₀W₀'s edge, and 0.38 higher in HSE06 (20 and 14% of G₀W₀'s gap). DD-PBE0's and HISS's differed from the RPA's by 2 and 4% of it (root mean squares), though their gaps are 19 and 23% wider. None of those was a one-electron level, or that of a hydroxyl's own search. Shallow forms may ionise in a larger cell. Nothing that this method gives for defects in this film has been checked against measurements. Against six measured amorphous oxides with Sn or Mg, HSE06's gaps were on average 31% too narrow, and HISS's and DD-PBE0's 12 and 15% off (root mean squares). What follows is of the same method in oxides of In, Ga and Zn alone. We found no measured thermodynamic level or formation energy of this defect in an amorphous film, so those and their trends with composition are unchecked. r²SCAN and HSE06 make H a shallow donor in crystalline ZnO, In₂O₃ and β-Ga₂O₃, as H or muonium is observed to be, while DD-PBE0 and HISS put its (+1/−1) level 0.3 eV under β-Ga₂O₃'s conduction edge. In dense amorphous InGaZnO₄ each method makes the lowest H⁺ stabler than the lowest H⁻ up to the conduction edge, in all eight cells, and in HSE06 no neutral atom was stable at any of 58 sites, as measured carriers and muons imply. A hydroxyl beside two trapped electrons, which was searched after that check, is stabler than the cell's lowest H⁺ at the edge in one of them in DD-PBE0 and HISS, and in none in r²SCAN or HSE06. With no bar set, H⁻'s filled level there (at the 50 or so sites where it stood out from the valence band) was on average 27% shallower in HSE06 than a measured state that grows with H but may be OH's, and 3 to 6% deeper in HISS and DD-PBE0. Five of hydrogen's harmonic wavenumbers in crystalline ZnO and In₂O₃ were 5.3% from measured ones in r²SCAN (root mean square, with the stretches' anharmonicity taken out), which just misses our bar of 5%. HSE06's gap of amorphous InGaZnO₄ is 21% under measured ones, and DD-PBE0's and HISS's are 8 to 9% over."], "members": [{"member": "cell 1, site 104", "note": "Its trapped form is shallow in r²SCAN.", "r²SCAN": 0.86, "HSE06": 0.61, "DD-PBE0": 0.28, "HISS": 0.22, "HSE06, relaxed": 0.57}, {"member": "cell 1, site 135", "r²SCAN": 1.28, "HSE06": 1.0, "DD-PBE0": 0.65, "HISS": 0.63, "HSE06, relaxed": 0.96}, {"member": "cell 1, site 73", "note": "Its trapped form is shallow in r²SCAN.", "r²SCAN": 1.28, "HSE06": 1.15, "DD-PBE0": 0.84, "HISS": 0.92, "HSE06, relaxed": 1.08}, {"member": "cell 2, site 132", "note": "Its trapped form is shallow in r²SCAN.", "r²SCAN": 1.22, "HSE06": 1.03, "DD-PBE0": 0.71, "HISS": 0.7, "HSE06, relaxed": 0.96}, {"member": "cell 2, site 144", "note": "Its trapped form is shallow in r²SCAN.", "r²SCAN": 1.19, "HSE06": 1.06, "DD-PBE0": 0.77, "HISS": 0.92, "HSE06, relaxed": 0.91}, {"member": "cell 2, site 86", "r²SCAN": 1.39, "HSE06": 1.24, "DD-PBE0": 0.89, "HISS": 0.84, "HSE06, relaxed": 1.19}, {"member": "cell 3, site 115", "r²SCAN": 0.73, "HSE06": 0.56, "DD-PBE0": 0.23, "HISS": 0.39, "HSE06, relaxed": 0.53}, {"member": "cell 3, site 72", "r²SCAN": -0.12, "HSE06": -0.36, "DD-PBE0": -0.72, "HISS": -0.9}, {"member": "cell 3, site 74", "r²SCAN": 0.63, "HSE06": 0.36, "DD-PBE0": 0.01, "HISS": 0.0}, {"member": "cell 4, site 111", "r²SCAN": 1.02, "HSE06": 0.95, "DD-PBE0": 0.62, "HISS": 0.69, "HSE06, relaxed": 0.91}, {"member": "cell 4, site 119", "r²SCAN": 1.66, "HSE06": 1.61, "DD-PBE0": 1.26, "HISS": 1.28, "HSE06, relaxed": 1.57}, {"member": "cell 4, site 74", "note": "Its trapped form is shallow in r²SCAN.", "r²SCAN": 0.75, "HSE06": 0.36, "DD-PBE0": 0.03, "HISS": -0.08, "HSE06, relaxed": 0.28}, {"member": "cell 5, site 130", "r²SCAN": 0.47, "HSE06": 0.17, "DD-PBE0": -0.19, "HISS": -0.47, "HSE06, relaxed": 0.12}, {"member": "cell 5, site 68", "r²SCAN": 0.09, "HSE06": -0.21, "DD-PBE0": -0.56, "HISS": -0.67, "HSE06, relaxed": -0.26}, {"member": "cell 5, site 96", "note": "Its trapped form is shallow in r²SCAN.", "r²SCAN": 0.7, "HSE06": 0.61, "DD-PBE0": 0.3, "HISS": 0.56, "HSE06, relaxed": 0.53}, {"member": "cell 6, site 66", "r²SCAN": 0.86, "HSE06": 0.73, "DD-PBE0": 0.4, "HISS": 0.5, "HSE06, relaxed": 0.66}, {"member": "cell 6, site 74", "note": "Its trapped form is shallow in r²SCAN.", "r²SCAN": 0.5, "HSE06": 0.31, "DD-PBE0": -0.01, "HISS": 0.13, "HSE06, relaxed": 0.27}, {"member": "cell 6, site 81", "note": "Its trapped form is shallow in r²SCAN.", "r²SCAN": 1.15, "HSE06": 1.03, "DD-PBE0": 0.7, "HISS": 0.72, "HSE06, relaxed": 0.98}]}, {"quantity": "the level (+1/−1) from the conduction edge with H⁻ alone at −1, in eV", "methods_and_checks": ["Plane-wave PAW DFT, in periodic amorphous cells of 52 to 72 metal atoms that a learned potential quenched and r²SCAN relaxed. r²SCAN found the structures, and the hybrids are single points there. DD-PBE0 has 1/ε∞ of exact exchange, and HISS is a double range-separated hybrid. \"HSE06, relaxed\" is no single point, but has each structure converged again in HSE06. At each charge DFT relaxed starting structures about the site, and for a full shell that stayed there a learned potential proposed more. The lowest form at the site was taken, which needn't be the lowest in the cell. Where hops were searched, it then settled, step by step, into any lower minimum that it reaches with its electrons kept, either over less than 0.2 eV or, if that minimum is no hop away, by a way no higher than its lowest hop. Values are for the settled form unless they say otherwise. H was searched throughout one sphere, of radius 3.5 Å about an O, so its forms lie at different places. At +1 it's a hydroxyl. At −1 it was searched as H⁻ on metal, and separately as a hydroxyl beside two electrons that metals trap within 4.2 Å of the H, and a level takes the lower of those in each method unless it says otherwise. That second search mostly began by drawing two metals together as the O between them made way, or by making room for a lone pair on any Sn, Sb or Ge. It had no learned potential, hops or settling, so how fast its form arises is unknown, and charge 0 wasn't started from it. A formation energy has the Fermi level at the conduction edge, counts O from ½O₂ and H from ½H₂ at rest, and has Kumagai and Oba's correction for a charge's images. A level (q/q′) is the Fermi level at which those charges tie. Levels are counted from the same method's conduction edge in the perfect cell, with its atoms at rest, so a negative one is in the gap and a positive one in the band. A site that has no such form, as one that traps nothing, has no value. A random sample of defects was repeated, across some tens of amorphous oxides of In or Sn with various other cations. From each method's conduction edge, 136 levels lay on average 0.53 eV higher in r²SCAN than in the RPA with G₀W₀'s edge, and 0.38 higher in HSE06 (20 and 14% of G₀W₀'s gap). DD-PBE0's and HISS's differed from the RPA's by 2 and 4% of it (root mean squares), though their gaps are 19 and 23% wider. None of those was a one-electron level, or that of a hydroxyl's own search. Shallow forms may ionise in a larger cell. Nothing that this method gives for defects in this film has been checked against measurements. Against six measured amorphous oxides with Sn or Mg, HSE06's gaps were on average 31% too narrow, and HISS's and DD-PBE0's 12 and 15% off (root mean squares). What follows is of the same method in oxides of In, Ga and Zn alone. We found no measured thermodynamic level or formation energy of this defect in an amorphous film, so those and their trends with composition are unchecked. r²SCAN and HSE06 make H a shallow donor in crystalline ZnO, In₂O₃ and β-Ga₂O₃, as H or muonium is observed to be, while DD-PBE0 and HISS put its (+1/−1) level 0.3 eV under β-Ga₂O₃'s conduction edge. In dense amorphous InGaZnO₄ each method makes the lowest H⁺ stabler than the lowest H⁻ up to the conduction edge, in all eight cells, and in HSE06 no neutral atom was stable at any of 58 sites, as measured carriers and muons imply. A hydroxyl beside two trapped electrons, which was searched after that check, is stabler than the cell's lowest H⁺ at the edge in one of them in DD-PBE0 and HISS, and in none in r²SCAN or HSE06. With no bar set, H⁻'s filled level there (at the 50 or so sites where it stood out from the valence band) was on average 27% shallower in HSE06 than a measured state that grows with H but may be OH's, and 3 to 6% deeper in HISS and DD-PBE0. Five of hydrogen's harmonic wavenumbers in crystalline ZnO and In₂O₃ were 5.3% from measured ones in r²SCAN (root mean square, with the stretches' anharmonicity taken out), which just misses our bar of 5%. HSE06's gap of amorphous InGaZnO₄ is 21% under measured ones, and DD-PBE0's and HISS's are 8 to 9% over."], "members": [{"member": "cell 1, site 104", "r²SCAN": 1.3, "HSE06": 1.18, "DD-PBE0": 0.84, "HISS": 0.82, "HSE06, relaxed": 1.14}, {"member": "cell 1, site 135", "r²SCAN": 1.21, "HSE06": 1.09, "DD-PBE0": 0.75, "HISS": 0.69, "HSE06, relaxed": 1.06}, {"member": "cell 1, site 73", "r²SCAN": 1.36, "HSE06": 1.17, "DD-PBE0": 0.83, "HISS": 0.7, "HSE06, relaxed": 1.13}, {"member": "cell 2, site 132", "r²SCAN": 1.55, "HSE06": 1.4, "DD-PBE0": 1.06, "HISS": 0.96, "HSE06, relaxed": 1.33}, {"member": "cell 2, site 144", "r²SCAN": 1.24, "HSE06": 1.06, "DD-PBE0": 0.72, "HISS": 0.64, "HSE06, relaxed": 1.01}, {"member": "cell 2, site 86", "r²SCAN": 1.04, "HSE06": 0.97, "DD-PBE0": 0.64, "HISS": 0.67, "HSE06, relaxed": 0.92}, {"member": "cell 3, site 115", "r²SCAN": 1.13, "HSE06": 1.01, "DD-PBE0": 0.67, "HISS": 0.62, "HSE06, relaxed": 0.98}, {"member": "cell 3, site 72", "r²SCAN": 0.79, "HSE06": 0.61, "DD-PBE0": 0.26, "HISS": 0.13, "HSE06, relaxed": 0.58}, {"member": "cell 3, site 74", "r²SCAN": 1.21, "HSE06": 1.05, "DD-PBE0": 0.7, "HISS": 0.65, "HSE06, relaxed": 1.0}, {"member": "cell 4, site 111", "r²SCAN": 1.32, "HSE06": 1.17, "DD-PBE0": 0.82, "HISS": 0.69, "HSE06, relaxed": 1.13}, {"member": "cell 4, site 119", "r²SCAN": 1.28, "HSE06": 1.18, "DD-PBE0": 0.84, "HISS": 0.84, "HSE06, relaxed": 1.15}, {"member": "cell 4, site 74", "r²SCAN": 1.3, "HSE06": 1.09, "DD-PBE0": 0.74, "HISS": 0.58, "HSE06, relaxed": 1.05}, {"member": "cell 5, site 130", "r²SCAN": 1.32, "HSE06": 1.19, "DD-PBE0": 0.85, "HISS": 0.83, "HSE06, relaxed": 1.15}, {"member": "cell 5, site 68", "r²SCAN": 1.13, "HSE06": 1.02, "DD-PBE0": 0.69, "HISS": 0.71, "HSE06, relaxed": 0.96}, {"member": "cell 5, site 96", "r²SCAN": 1.31, "HSE06": 1.18, "DD-PBE0": 0.84, "HISS": 0.82, "HSE06, relaxed": 1.13}, {"member": "cell 6, site 66", "r²SCAN": 1.19, "HSE06": 1.07, "DD-PBE0": 0.73, "HISS": 0.68, "HSE06, relaxed": 1.03}, {"member": "cell 6, site 74", "r²SCAN": 1.31, "HSE06": 1.16, "DD-PBE0": 0.83, "HISS": 0.83, "HSE06, relaxed": 1.13}, {"member": "cell 6, site 81", "r²SCAN": 1.22, "HSE06": 1.0, "DD-PBE0": 0.65, "HISS": 0.48, "HSE06, relaxed": 0.96}], "agreement": {"margin": 0.05, "all methods": {"on_each_member's_sign": {"agree": 18, "disagree": 0}, "on_each_pair's_order": {"agree": 80, "disagree": 13, "too_close_to_tell": 60}}, "HSE06 against r²SCAN": {"on_each_member's_sign": {"agree": 18, "disagree": 0}, "on_each_pair's_order": {"agree": 100, "disagree": 0, "too_close_to_tell": 53}, "mean_difference": -0.145, "mean_absolute_difference_as_percent_of_the_mean_size": 11.8, "mean_absolute_difference_in_changes_between_members_as_percent_of_their_mean_size": 28.0}, "DD-PBE0 against r²SCAN": {"on_each_member's_sign": {"agree": 18, "disagree": 0}, "on_each_pair's_order": {"agree": 99, "disagree": 0, "too_close_to_tell": 54}, "mean_difference": -0.486, "mean_absolute_difference_as_percent_of_the_mean_size": 39.4, "mean_absolute_difference_in_changes_between_members_as_percent_of_their_mean_size": 31.4}, "HISS against r²SCAN": {"on_each_member's_sign": {"agree": 18, "disagree": 0}, "on_each_pair's_order": {"agree": 81, "disagree": 13, "too_close_to_tell": 59}, "mean_difference": -0.548, "mean_absolute_difference_as_percent_of_the_mean_size": 44.4, "mean_absolute_difference_in_changes_between_members_as_percent_of_their_mean_size": 74.3}, "HSE06, relaxed against r²SCAN": {"on_each_member's_sign": {"agree": 18, "disagree": 0}, "on_each_pair's_order": {"agree": 101, "disagree": 0, "too_close_to_tell": 52}, "mean_difference": -0.187, "mean_absolute_difference_as_percent_of_the_mean_size": 15.2, "mean_absolute_difference_in_changes_between_members_as_percent_of_their_mean_size": 29.2}}}, {"quantity": "the formation energy at charge −1 with H⁻ alone, in eV", "methods_and_checks": ["Plane-wave PAW DFT, in periodic amorphous cells of 52 to 72 metal atoms that a learned potential quenched and r²SCAN relaxed. r²SCAN found the structures, and the hybrids are single points there. DD-PBE0 has 1/ε∞ of exact exchange, and HISS is a double range-separated hybrid. \"HSE06, relaxed\" is no single point, but has each structure converged again in HSE06. At each charge DFT relaxed starting structures about the site, and for a full shell that stayed there a learned potential proposed more. The lowest form at the site was taken, which needn't be the lowest in the cell. Where hops were searched, it then settled, step by step, into any lower minimum that it reaches with its electrons kept, either over less than 0.2 eV or, if that minimum is no hop away, by a way no higher than its lowest hop. Values are for the settled form unless they say otherwise. H was searched throughout one sphere, of radius 3.5 Å about an O, so its forms lie at different places. At +1 it's a hydroxyl. At −1 it was searched as H⁻ on metal, and separately as a hydroxyl beside two electrons that metals trap within 4.2 Å of the H, and a level takes the lower of those in each method unless it says otherwise. That second search mostly began by drawing two metals together as the O between them made way, or by making room for a lone pair on any Sn, Sb or Ge. It had no learned potential, hops or settling, so how fast its form arises is unknown, and charge 0 wasn't started from it. A formation energy has the Fermi level at the conduction edge, counts O from ½O₂ and H from ½H₂ at rest, and has Kumagai and Oba's correction for a charge's images. A level (q/q′) is the Fermi level at which those charges tie. Levels are counted from the same method's conduction edge in the perfect cell, with its atoms at rest, so a negative one is in the gap and a positive one in the band. A site that has no such form, as one that traps nothing, has no value. A random sample of defects was repeated, across some tens of amorphous oxides of In or Sn with various other cations. From each method's conduction edge, 136 levels lay on average 0.53 eV higher in r²SCAN than in the RPA with G₀W₀'s edge, and 0.38 higher in HSE06 (20 and 14% of G₀W₀'s gap). DD-PBE0's and HISS's differed from the RPA's by 2 and 4% of it (root mean squares), though their gaps are 19 and 23% wider. None of those was a one-electron level, or that of a hydroxyl's own search. Shallow forms may ionise in a larger cell. Nothing that this method gives for defects in this film has been checked against measurements. Against six measured amorphous oxides with Sn or Mg, HSE06's gaps were on average 31% too narrow, and HISS's and DD-PBE0's 12 and 15% off (root mean squares). What follows is of the same method in oxides of In, Ga and Zn alone. We found no measured thermodynamic level or formation energy of this defect in an amorphous film, so those and their trends with composition are unchecked. r²SCAN and HSE06 make H a shallow donor in crystalline ZnO, In₂O₃ and β-Ga₂O₃, as H or muonium is observed to be, while DD-PBE0 and HISS put its (+1/−1) level 0.3 eV under β-Ga₂O₃'s conduction edge. In dense amorphous InGaZnO₄ each method makes the lowest H⁺ stabler than the lowest H⁻ up to the conduction edge, in all eight cells, and in HSE06 no neutral atom was stable at any of 58 sites, as measured carriers and muons imply. A hydroxyl beside two trapped electrons, which was searched after that check, is stabler than the cell's lowest H⁺ at the edge in one of them in DD-PBE0 and HISS, and in none in r²SCAN or HSE06. With no bar set, H⁻'s filled level there (at the 50 or so sites where it stood out from the valence band) was on average 27% shallower in HSE06 than a measured state that grows with H but may be OH's, and 3 to 6% deeper in HISS and DD-PBE0. Five of hydrogen's harmonic wavenumbers in crystalline ZnO and In₂O₃ were 5.3% from measured ones in r²SCAN (root mean square, with the stretches' anharmonicity taken out), which just misses our bar of 5%. HSE06's gap of amorphous InGaZnO₄ is 21% under measured ones, and DD-PBE0's and HISS's are 8 to 9% over."], "members": [{"member": "cell 1, site 104", "note": "Its own metals are In2.", "r²SCAN": 1.39, "HSE06": 1.29, "DD-PBE0": 0.94, "HISS": 0.89, "HSE06, relaxed": 1.24}, {"member": "cell 1, site 135", "note": "Its own metals are In2Zn.", "r²SCAN": 1.74, "HSE06": 1.66, "DD-PBE0": 1.31, "HISS": 1.25, "HSE06, relaxed": 1.62}, {"member": "cell 1, site 73", "note": "Its own metals are GaSn.", "r²SCAN": 1.69, "HSE06": 1.49, "DD-PBE0": 1.13, "HISS": 0.92, "HSE06, relaxed": 1.44}, {"member": "cell 2, site 132", "note": "Its own metals are Zn2.", "r²SCAN": 1.98, "HSE06": 1.8, "DD-PBE0": 1.45, "HISS": 1.26, "HSE06, relaxed": 1.71}, {"member": "cell 2, site 144", "note": "Its own metals are In2.", "r²SCAN": 1.5, "HSE06": 1.36, "DD-PBE0": 1.02, "HISS": 0.98, "HSE06, relaxed": 1.3}, {"member": "cell 2, site 86", "note": "Its own metals are Ga.", "r²SCAN": 1.47, "HSE06": 1.4, "DD-PBE0": 1.05, "HISS": 1.1, "HSE06, relaxed": 1.34}, {"member": "cell 3, site 115", "note": "Its own metals are Ga.", "r²SCAN": 1.27, "HSE06": 1.21, "DD-PBE0": 0.86, "HISS": 0.82, "HSE06, relaxed": 1.17}, {"member": "cell 3, site 72", "note": "Its own metals are Sn2.", "r²SCAN": 0.7, "HSE06": 0.48, "DD-PBE0": 0.11, "HISS": -0.11, "HSE06, relaxed": 0.43}, {"member": "cell 3, site 74", "note": "Its own metals are InSn.", "r²SCAN": 1.3, "HSE06": 1.14, "DD-PBE0": 0.79, "HISS": 0.7, "HSE06, relaxed": 1.09}, {"member": "cell 4, site 111", "note": "Its own metals are Zn2.", "r²SCAN": 1.47, "HSE06": 1.31, "DD-PBE0": 0.94, "HISS": 0.69, "HSE06, relaxed": 1.27}, {"member": "cell 4, site 119", "note": "Its own metals are Ga.", "r²SCAN": 1.66, "HSE06": 1.61, "DD-PBE0": 1.26, "HISS": 1.28, "HSE06, relaxed": 1.57}, {"member": "cell 4, site 74", "note": "Its own metals are In.", "r²SCAN": 1.26, "HSE06": 0.97, "DD-PBE0": 0.6, "HISS": 0.29, "HSE06, relaxed": 0.93}, {"member": "cell 5, site 130", "note": "Its own metals are InZn.", "r²SCAN": 1.28, "HSE06": 1.08, "DD-PBE0": 0.73, "HISS": 0.55, "HSE06, relaxed": 1.02}, {"member": "cell 5, site 68", "note": "Its own metals are SnZn.", "r²SCAN": 1.43, "HSE06": 1.31, "DD-PBE0": 0.96, "HISS": 0.96, "HSE06, relaxed": 1.23}, {"member": "cell 5, site 96", "note": "Its own metals are InSnZn.", "r²SCAN": 1.29, "HSE06": 1.14, "DD-PBE0": 0.79, "HISS": 0.62, "HSE06, relaxed": 1.08}, {"member": "cell 6, site 66", "note": "Its own metals are Zn2.", "r²SCAN": 1.56, "HSE06": 1.43, "DD-PBE0": 1.08, "HISS": 0.95, "HSE06, relaxed": 1.38}, {"member": "cell 6, site 74", "note": "Its own metals are InZn.", "r²SCAN": 1.39, "HSE06": 1.23, "DD-PBE0": 0.88, "HISS": 0.73, "HSE06, relaxed": 1.18}, {"member": "cell 6, site 81", "note": "Its own metals are InZn.", "r²SCAN": 1.38, "HSE06": 1.2, "DD-PBE0": 0.85, "HISS": 0.72, "HSE06, relaxed": 1.17}], "agreement": {"margin": 0.05, "all methods": {"on_each_member's_sign": {"agree": 17, "disagree": 1}, "on_each_pair's_order": {"agree": 109, "disagree": 7, "too_close_to_tell": 37}}, "HSE06 against r²SCAN": {"on_each_member's_sign": {"agree": 18, "disagree": 0}, "on_each_pair's_order": {"agree": 124, "disagree": 0, "too_close_to_tell": 29}, "mean_difference": -0.147, "mean_absolute_difference_as_percent_of_the_mean_size": 10.3, "mean_absolute_difference_in_changes_between_members_as_percent_of_their_mean_size": 25.1}, "DD-PBE0 against r²SCAN": {"on_each_member's_sign": {"agree": 18, "disagree": 0}, "on_each_pair's_order": {"agree": 124, "disagree": 0, "too_close_to_tell": 29}, "mean_difference": -0.501, "mean_absolute_difference_as_percent_of_the_mean_size": 35.0, "mean_absolute_difference_in_changes_between_members_as_percent_of_their_mean_size": 27.2}, "HISS against r²SCAN": {"on_each_member's_sign": {"agree": 17, "disagree": 1}, "on_each_pair's_order": {"agree": 109, "disagree": 7, "too_close_to_tell": 37}, "mean_difference": -0.62, "mean_absolute_difference_as_percent_of_the_mean_size": 43.3, "mean_absolute_difference_in_changes_between_members_as_percent_of_their_mean_size": 67.0}, "HSE06, relaxed against r²SCAN": {"on_each_member's_sign": {"agree": 18, "disagree": 0}, "on_each_pair's_order": {"agree": 125, "disagree": 0, "too_close_to_tell": 28}, "mean_difference": -0.199, "mean_absolute_difference_as_percent_of_the_mean_size": 13.9, "mean_absolute_difference_in_changes_between_members_as_percent_of_their_mean_size": 26.0}}}, {"quantity": "the energy at charge −1 of the hydroxyl beside trapped electrons, over H⁻'s, in eV", "methods_and_checks": ["Plane-wave PAW DFT, in periodic amorphous cells of 52 to 72 metal atoms that a learned potential quenched and r²SCAN relaxed. r²SCAN found the structures, and the hybrids are single points there. DD-PBE0 has 1/ε∞ of exact exchange, and HISS is a double range-separated hybrid. \"HSE06, relaxed\" is no single point, but has each structure converged again in HSE06. At each charge DFT relaxed starting structures about the site, and for a full shell that stayed there a learned potential proposed more. The lowest form at the site was taken, which needn't be the lowest in the cell. Where hops were searched, it then settled, step by step, into any lower minimum that it reaches with its electrons kept, either over less than 0.2 eV or, if that minimum is no hop away, by a way no higher than its lowest hop. Values are for the settled form unless they say otherwise. H was searched throughout one sphere, of radius 3.5 Å about an O, so its forms lie at different places. At +1 it's a hydroxyl. At −1 it was searched as H⁻ on metal, and separately as a hydroxyl beside two electrons that metals trap within 4.2 Å of the H, and a level takes the lower of those in each method unless it says otherwise. That second search mostly began by drawing two metals together as the O between them made way, or by making room for a lone pair on any Sn, Sb or Ge. It had no learned potential, hops or settling, so how fast its form arises is unknown, and charge 0 wasn't started from it. A formation energy has the Fermi level at the conduction edge, counts O from ½O₂ and H from ½H₂ at rest, and has Kumagai and Oba's correction for a charge's images. A level (q/q′) is the Fermi level at which those charges tie. Levels are counted from the same method's conduction edge in the perfect cell, with its atoms at rest, so a negative one is in the gap and a positive one in the band. A site that has no such form, as one that traps nothing, has no value. A random sample of defects was repeated, across some tens of amorphous oxides of In or Sn with various other cations. From each method's conduction edge, 136 levels lay on average 0.53 eV higher in r²SCAN than in the RPA with G₀W₀'s edge, and 0.38 higher in HSE06 (20 and 14% of G₀W₀'s gap). DD-PBE0's and HISS's differed from the RPA's by 2 and 4% of it (root mean squares), though their gaps are 19 and 23% wider. None of those was a one-electron level, or that of a hydroxyl's own search. Shallow forms may ionise in a larger cell. Nothing that this method gives for defects in this film has been checked against measurements. Against six measured amorphous oxides with Sn or Mg, HSE06's gaps were on average 31% too narrow, and HISS's and DD-PBE0's 12 and 15% off (root mean squares). What follows is of the same method in oxides of In, Ga and Zn alone. We found no measured thermodynamic level or formation energy of this defect in an amorphous film, so those and their trends with composition are unchecked. r²SCAN and HSE06 make H a shallow donor in crystalline ZnO, In₂O₃ and β-Ga₂O₃, as H or muonium is observed to be, while DD-PBE0 and HISS put its (+1/−1) level 0.3 eV under β-Ga₂O₃'s conduction edge. In dense amorphous InGaZnO₄ each method makes the lowest H⁺ stabler than the lowest H⁻ up to the conduction edge, in all eight cells, and in HSE06 no neutral atom was stable at any of 58 sites, as measured carriers and muons imply. A hydroxyl beside two trapped electrons, which was searched after that check, is stabler than the cell's lowest H⁺ at the edge in one of them in DD-PBE0 and HISS, and in none in r²SCAN or HSE06. With no bar set, H⁻'s filled level there (at the 50 or so sites where it stood out from the valence band) was on average 27% shallower in HSE06 than a measured state that grows with H but may be OH's, and 3 to 6% deeper in HISS and DD-PBE0. Five of hydrogen's harmonic wavenumbers in crystalline ZnO and In₂O₃ were 5.3% from measured ones in r²SCAN (root mean square, with the stretches' anharmonicity taken out), which just misses our bar of 5%. HSE06's gap of amorphous InGaZnO₄ is 21% under measured ones, and DD-PBE0's and HISS's are 8 to 9% over."], "members": [{"member": "cell 1, site 104", "note": "Its trapped form is shallow in r²SCAN.", "r²SCAN": -0.53, "HSE06": -0.67, "DD-PBE0": -0.67, "HISS": -0.68, "HSE06, relaxed": -0.67}, {"member": "cell 1, site 135", "r²SCAN": -0.46, "HSE06": -0.66, "DD-PBE0": -0.66, "HISS": -0.62, "HSE06, relaxed": -0.67}, {"member": "cell 1, site 73", "note": "Its trapped form is shallow in r²SCAN.", "r²SCAN": -0.41, "HSE06": -0.34, "DD-PBE0": -0.29, "HISS": 0.09, "HSE06, relaxed": -0.36}, {"member": "cell 2, site 132", "note": "Its trapped form is shallow in r²SCAN.", "r²SCAN": -0.76, "HSE06": -0.77, "DD-PBE0": -0.74, "HISS": -0.55, "HSE06, relaxed": -0.75}, {"member": "cell 2, site 144", "note": "Its trapped form is shallow in r²SCAN.", "r²SCAN": -0.31, "HSE06": -0.31, "DD-PBE0": -0.25, "HISS": -0.06, "HSE06, relaxed": -0.39}, {"member": "cell 2, site 86", "r²SCAN": -0.07, "HSE06": -0.16, "DD-PBE0": -0.17, "HISS": -0.26, "HSE06, relaxed": -0.14}, {"member": "cell 3, site 115", "r²SCAN": -0.54, "HSE06": -0.65, "DD-PBE0": -0.63, "HISS": -0.43, "HSE06, relaxed": -0.64}, {"member": "cell 3, site 72", "r²SCAN": -0.83, "HSE06": -0.84, "DD-PBE0": -0.84, "HISS": -0.8}, {"member": "cell 3, site 74", "r²SCAN": -0.67, "HSE06": -0.78, "DD-PBE0": -0.77, "HISS": -0.69, "HSE06, relaxed": -0.77}, {"member": "cell 4, site 111", "r²SCAN": -0.45, "HSE06": -0.35, "HISS": 0.17, "HSE06, relaxed": -0.36}, {"member": "cell 4, site 119", "note": "Its trapped form is shallow in r²SCAN.", "r²SCAN": 0.34, "HSE06": 0.15, "DD-PBE0": 0.18, "HISS": 0.27, "HSE06, relaxed": 0.16}, {"member": "cell 4, site 74", "note": "Its trapped form is shallow in r²SCAN.", "r²SCAN": -0.52, "HSE06": -0.61, "DD-PBE0": -0.57, "HISS": -0.38, "HSE06, relaxed": -0.65}, {"member": "cell 5, site 130", "r²SCAN": -0.81, "HSE06": -0.92, "DD-PBE0": -0.92, "HISS": -1.02, "HSE06, relaxed": -0.91}, {"member": "cell 5, site 68", "r²SCAN": -1.34, "HSE06": -1.52, "DD-PBE0": -1.52, "HISS": -1.63, "HSE06, relaxed": -1.5}, {"member": "cell 5, site 96", "note": "Its trapped form is shallow in r²SCAN.", "r²SCAN": -0.59, "HSE06": -0.53, "DD-PBE0": -0.49, "HISS": -0.07, "HSE06, relaxed": -0.55}, {"member": "cell 6, site 66", "r²SCAN": -0.7, "HSE06": -0.7, "DD-PBE0": -0.68, "HISS": -0.45, "HSE06, relaxed": -0.72}, {"member": "cell 6, site 74", "note": "Its trapped form is shallow in r²SCAN.", "r²SCAN": -0.89, "HSE06": -0.92, "DD-PBE0": -0.9, "HISS": -0.6, "HSE06, relaxed": -0.91}, {"member": "cell 6, site 81", "note": "Its trapped form is shallow in r²SCAN.", "r²SCAN": -0.23, "HSE06": -0.18, "DD-PBE0": -0.15, "HISS": 0.15, "HSE06, relaxed": -0.19}]}, {"quantity": "the barrier of the lowest hop found at charge +1 (the proton moves to another O), in eV"}, {"quantity": "the barrier of the lowest hop found at charge −1 (from H on metal to a hydroxyl), in eV"}, {"quantity": "the barrier of the lowest hop found at charge −1 (H moves among the metals), in eV"}]}